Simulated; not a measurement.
{"formula": "Li2AgAsO4", "space_group": "I-42m", "property": "spin–orbit splittings at the band edges", "method": {"name": "r²SCAN with spin–orbit coupling", "program": "dft", "known_error": "In our tests on 11 semiconductors with no atom heavier than tellurium, r²SCAN's split-off energies were typically 5% under the measured ones (in Carrier and Wei, arXiv:cond-mat/0403409), while its gaps are usually too narrow, and its spin splittings have had only one test against measurement (Sakano et al., arXiv:1205.3005)."}, "notes": ["The bands, and so the gap, were made self-consistent with spin–orbit coupling, with no atom moved.", "Coordinates of k are in the reciprocal axes of the conventional cell.", "The remaining notes are on the crystal's structure and ground state.", "r²SCAN puts Cu's and Ag's filled d levels too high, so such a compound's gap is typically 0.8 to 1.5 eV too narrow, and can close."], "values": {"r²SCAN_gap_without_the_coupling_eV": 1.92, "r²SCAN_gap_with_the_coupling_eV": 1.86, "valence_top_at": "near k = (0.63, 0, 0)", "conduction_bottom_at": "Γ", "valence_spin_splitting_meV": 65, "conduction_spin_splitting_meV": 0, "conduction_spin_splitting_coefficient_α_eV_Å": "under 0.05"}, "structure": {"cell": {"a": 4.942, "c": 7.62}, "sites": [["Li", "4d", 0, 0.5, 0.25], ["Ag", "2a", 0, 0, 0], ["As", "2b", 0, 0, 0.5], ["O", "8i", 0.1956, 0.1956, 0.368]], "relaxed_in": "r²SCAN", "starting_structure": "a calculated one from the Alexandria database"}, "ground_state": {"method": "r²SCAN", "program": "dft", "energy_above_hull_meV_per_atom": 22, "magnetic_order": "none"}, "notes_on_the_results": {"notes": ["Without the coupling, neither edge is a threefold level that lies clear of the other bands, so no split-off energy is given.", "Spins at the valence edge: the band's two branches lie 65 meV apart. The edge is a valley away from the k-points at which time reversal makes them meet, so it has no linear coefficient. Of such points the band comes nearest to the edge at the zone-boundary point k = (0.5, 0, 0.5), 88 meV lower, near which its branches part by 2αk, with α of 0.10 eV Å roughly along [1 0 −1], 0.07 along [0 1 0], and next to nothing at right angles to both.", "Spins at the conduction edge: the band's two branches lie within 1 meV of each other. Near Γ they have no splitting that is linear in k, or one with a coefficient under 0.05 eV Å. The fit gives about 0.009, which is too small to be resolved here."]}, "run_times": {"this_property": ["r²SCAN+SOC single point with band energies (8 atoms, 5×5×5 k-mesh, with a search for the band edges over many further k-points): 26 s on 16 vCPUs (Intel Xeon)."]}}